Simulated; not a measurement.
{"formula": "BaNiB2O5", "space_group": "P1", "property": "band gap and magnetic moments under pressure", "method": {"name": "r²SCAN+U (U = 2.4 eV on Ni), from cells of slightly less and more volume with the shape and atoms relaxed, at 0 K", "program": "dft", "known_error": "In our tests of r²SCAN on nine mostly stiff crystals without moments, the gap's dE/d ln V was on average 1.0 eV from the measured one and its dE/dP 7 meV per GPa, though a soft crystal's error per GPa can be many times that, and those tests say nothing of a magnet's slopes."}, "notes": ["The remaining notes are on the crystal's structure and ground state.", "In our tests on oxides of divalent Mn or Ni, the gap in r²SCAN with a U was mostly too narrow, by up to 1.8 eV.", "r²SCAN+U can choose the wrong magnetic order, or give one to a crystal that really has none.", "With a U, an order of the d orbitals can distort a crystal far more than it really does."], "caution": "Some of these results are doubtful; see the notes after them.", "values": {"gap_slope_with_pressure_meV_per_GPa": 16.2, "gap_slope_with_log_volume_eV": -0.82, "least_direct_gap_slope_with_log_volume_eV": -0.78, "log_moment_slope_with_log_volume": 0.05, "hydrostatic_bulk_modulus_GPa": 50.6}, "structure": {"cell": {"a": 4.063, "b": 5.517, "c": 5.648, "alpha": 110.34, "beta": 95.99, "gamma": 93}, "sites": [["Ba", "1a", 0, 0, 0], ["Ni", "1a", 0.5416, 0.3987, 0.5876], ["B", "1a", 0.3749, 0.8679, 0.4817], ["B", "1a", 0.6103, 0.5191, 0.132], ["O", "1a", 0.2265, 0.0924, 0.5319], ["O", "1a", 0.4104, 0.7485, 0.6553], ["O", "1a", 0.498, 0.7671, 0.2434], ["O", "1a", 0.5579, 0.3284, 0.228], ["O", "1a", 0.7781, 0.4779, 0.9282]], "relaxed_in": "r²SCAN+U (U = 2.4 eV on Ni)", "starting_structure": "a calculated one from the Open Quantum Materials Database"}, "ground_state": {"method": "r²SCAN+U", "program": "dft", "energy_above_hull_meV_per_atom": 59, "band_gap_eV": 3.14, "magnetic_order": "antiferromagnetic"}, "notes_on_the_results": {"notes": ["With 2% less and more volume (steps of 0.02 in ln V), and the shape and atoms relaxed, in the same magnetic order, the pressure changes by +1.03 and −0.99 GPa, which is a bulk modulus of 50.6 GPa. Each 1% of volume changes a by 0.79%, b by 0.12% and c by 0.12%, and the angles too.", "The r²SCAN+U gap changes by +18 meV when squeezed and by −14 meV when stretched, so dE/d ln V is −0.82 eV and dE/dP is 16.2 meV per GPa.", "The least direct gap changes by +16 meV when squeezed and by −15 meV when stretched, so its dE/d ln V is −0.78 eV and its dE/dP is 15.5 meV per GPa.", "The integral of the spin density's size, which is 0.22 μB per atom, changes by −0.10% when squeezed and by +0.09% when stretched, so d ln m/d ln V is 0.05.", "A slope of under 1 eV in the volume is within the method's error, so even its sign is unsure.", "The remaining notes are on the crystal's structure and ground state.", "The crystal's relaxation began in space group C2 with 9 atoms in the primitive cell, and didn't keep that symmetry."]}, "run_times": {"this_property": ["r²SCAN+U relaxation in a fixed cell, 9 runs (18 atoms, 180 k-points, spin-polarised): from 58 s (3 steps) to 2.0 min (6 steps) on 16 vCPUs (AMD EPYC), summing to 13 min.", "r²SCAN+U single point with band energies, 3 runs (18 atoms, 180 k-points, spin-polarised): from 35 s to 47 s (both of those: bands at 70 k-points) on 16 vCPUs (AMD EPYC), summing to 2.0 min.", "Together these used 4.1 vCPU-hours."]}}